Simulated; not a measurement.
{"formula": "AgMgVCl6", "space_group": "P-31c", "property": "effective masses", "method": {"name": "r²SCAN+U without spin–orbit coupling or phonons, as the bare bands' conductivity masses, averaged over each edge's carriers at 300 K", "program": "The DFT code and BoltzTraP2 26.3.1"}, "notes": ["A carrier's mass is the harmonic mean over directions.", "The distance to the next band is the least at one k-point, among the states within 0.1 eV of the edge.", "The masses are averaged over magnetic domains.", "The moments are held in their order, which a real crystal may have lost at 300 K. Another order, even of nearly the same energy, can halve or double a heavy mass.", "These masses can depend strongly on the U, and with the same U two codes differed by a quarter in one of our tests. Real carriers in such a crystal may hop as small polarons, which are left out.", "The remaining notes are on the crystal's structure and ground state.", "In our tests on five chlorides and bromides, the gap in r²SCAN with a U was up to 1.5 eV too narrow.", "r²SCAN+U can choose the wrong magnetic order, or give one to a crystal that really has none."], "caution": "Some of these results are doubtful; see the notes after them.", "values": {"electron_mass_mₑ": 17, "electron_masses_by_direction_mₑ": {"in the ab plane": 19, "along c": 14}, "electron_density_of_states_mass_mₑ": 8.9, "effective_density_of_conduction_states_at_300_K_per_cm3": 6.6e+20, "distance_to_the_next_conduction_band_of_its_spin_eV": 0.0, "hole_mass_mₑ": 5.9, "hole_masses_by_direction_mₑ": {"in the ab plane": 8.6, "along c": 3.6}, "hole_density_of_states_mass_mₑ": 7.8, "effective_density_of_valence_states_at_300_K_per_cm3": 5.5e+20, "distance_to_the_next_valence_band_of_its_spin_eV": 0.0}, "structure": {"cell": {"a": 6.298, "c": 11.859}, "sites": [["Ag", "2b", 0, 0, 0], ["Mg", "2c", "1/3", "2/3", 0.25], ["V", "2d", "2/3", "1/3", 0.25], ["Cl", "12i", 0.0119, 0.3621, 0.6349]], "relaxed_in": "r²SCAN+U (U = 1 eV on V)", "starting_structure": "a calculated one from the Alexandria database"}, "ground_state": {"method": "r²SCAN+U", "program": "dft", "energy_above_hull_meV_per_atom": 8, "magnetic_order": "antiferromagnetic", "kind_of_order_is_decided_in_this_method": false}, "notes_on_the_results": {"notes": ["The gap of these bands, 1.28 eV, is well under HSE06's, 2.61, but HSE06 can overstate the gaps of such compounds, so either may be the nearer.", "The magnetic cell is twice as large as the crystal's primitive cell. That folds the bands, so the next band can be the same one, brought from another wavevector.", "The remaining notes are on the crystal's structure and ground state.", "The magnetic order is undecided, since the lowest states are too close to rank with confidence.", "The gap depends on the order: in r²SCAN+U and on the same k-points, another state, with a net moment of 2.0 μB per formula unit, has a gap that is 0.18 eV narrower."], "on_the_method": {"known_error": "We have no test on magnets or on bands as narrow as its electrons' and holes', whose masses depend strongly on the functional and the U, and whose real carriers often hop as small polarons."}}, "run_times": {"this_property": ["r²SCAN+U single point with band energies, 9 runs (36 atoms, 72 k-points, spin-polarised): from 75 s (bands at 1 k-point) to 6.3 min (bands at 160 k-points) on 16 vCPUs (Intel Xeon), summing to 37 min.", "BoltzTraP2, band interpolation and Boltzmann transport (36 atoms, 20 bands, 440 irreducible k-points): 4 s on 4 vCPUs (Intel Xeon).", "Together these used 9.9 vCPU-hours."]}}